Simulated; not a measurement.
{"formula": "Bi2AlSe2BrCl4", "space_group": "P-1", "property": "Bader charges", "method": {"name": "r²SCAN+rVV10, with Bader's analysis of the density", "program": "our DFT code", "known_error": "In our tests on over 100 crystals, our DFT code's and VASP's mean charges of an element differed by 0.01 e in the median, and by about 0.3 e at most, in perchlorates, where our DFT code's match a calculation with all the electrons."}, "notes": ["A Bader charge is not an oxidation state: in a salt it's usually smaller, and in an alloy it also counts how the atoms share the space.", "Our own script averages the atoms' charges, and gives any maximum of the density on a bond between two like atoms of a non-metal or metalloid to those atoms.", "The values leave out spin–orbit coupling.", "The remaining notes are on the crystal's structure and ground state.", "Without spin–orbit coupling, the gap in r²SCAN+rVV10 of a compound of Pb, Bi or Po can be far wider than the real one, as it is in PbTe and Bi₂Te₃.", "With spin–orbit coupling a gap in r²SCAN+rVV10 is usually too narrow, so it needn't be nearer the real one than the gap without."], "values": {"mean_charges_e": {"Bi": 1.26, "Al": 2.46, "Se": -0.58, "Br": -0.6, "Cl": -0.8}, "mean_basin_volumes_Å3": {"Bi": 23.9, "Al": 4.5, "Se": 31.7, "Br": 31.4, "Cl": 32.4}}, "structure": {"cell": {"a": 6.827, "b": 8.217, "c": 11.319, "alpha": 68.86, "beta": 73.73, "gamma": 72.49}, "sites": [["Bi", "2i", 0.2786, 0.1208, 0.1235], ["Bi", "2i", 0.2788, 0.6133, 0.1309], ["Al", "2i", 0.1646, 0.2285, 0.4624], ["Se", "2i", 0.4316, 0.7103, 0.8652], ["Se", "2i", 0.4392, 0.2104, 0.8562], ["Br", "1a", 0, 0, 0], ["Br", "1c", 0, 0.5, 0], ["Cl", "2i", 0.051, 0.1534, 0.6668], ["Cl", "2i", 0.0604, 0.6487, 0.6618], ["Cl", "2i", 0.3353, 0.9888, 0.4095], ["Cl", "2i", 0.3493, 0.4229, 0.4154]], "relaxed_in": "r²SCAN+rVV10", "starting_structure": "a measured one from the Crystallography Open Database"}, "ground_state": {"method": "r²SCAN+rVV10", "program": "our DFT code", "energy_above_hull_meV_per_atom": 0, "magnetic_order": "none"}, "run_times": {"this_property": ["Our DFT code, r²SCAN+rVV10 single point with Bader charges (20 atoms, 90 k-points): 22 s on 16 vCPUs (AMD EPYC)."]}}